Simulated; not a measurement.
{"formula": "TaCo4Rh", "space_group": "F-43m", "property": "magnetic ground state among collinear orders", "method": {"name": "r²SCAN", "program": "dft", "known_error": "On metals of V to Ni other than oxides and halides in our tests, it told rightly whether a magnet has a net moment or is an antiferromagnet in 82 of 96, made strong magnets' net moments 14% too large on average, and gave moments to 13 of 22 that have no magnetic order. Its competing phases and elements may have used any of our builds. Put on one zero, their energies agreed within 0.13 meV per atom in nine of ten, but about one magnetic run in fifty ended in another state."}, "notes": ["The moments are spins alone, and a site's is that within a sphere whose radius is about 0.4 of its atom's shortest bond.", "The values with spin–orbit coupling rest on a further run, with no atom moved and the spins started along c. All the others leave it out.", "Moments that are too large can reverse the polarisation's sign, as they do in iron.", "r²SCAN puts the magnetic metals Cr, Fe and Co too low in energy beside many of their compounds, so one that has been made can seem unstable, most of all where that element is among its competing phases.", "In our tests r²SCAN made most magnetic metals' net moments too large, a few by over half. A weak moment can be several times too large, and even a large one may not be real."], "caution": "Some of these results are doubtful; see the notes after them.", "values": {"magnetic_order": "ferromagnetic", "kind_of_order_is_decided_in_this_method": true, "net_moment_μB_per_formula_unit": 7.21, "magnetisation_T": 1.14, "site_moments_μB": {"Ta": -0.34, "Co": 1.89, "Rh": 0.57}, "spin_polarisation_at_fermi_level_percent": -51, "with_spin_orbit": {"sizes_of_spin_moments_μB": {"Ta": 0.35, "Co": 1.87, "Rh": 0.56}, "net_spin_moment_μB_per_formula_unit": 7.11}, "without_it_on_the_same_k_points": {"sizes_of_spin_moments_μB": {"Ta": 0.35, "Co": 1.88, "Rh": 0.56}, "net_spin_moment_μB_per_formula_unit": 7.13}, "list_of_orders": [{"order": "parallel spins", "energy_meV_per_magnetic_atom": 0}, {"order": "spins opposed in 1/4 of the Co–Co pairs at 2.35 Å and half at 4.08 Å", "energy_meV_per_magnetic_atom": 132}, {"order": "spins opposed in 1/3 of the Co–Co pairs at 2.35 Å and 2/3 at 4.08 Å", "energy_meV_per_magnetic_atom": 164}, {"order": "spins opposed in 2/3 of the Co–Co pairs at 2.35 Å and 1/3 at 4.08 Å (1.5 μB on Co)", "energy_meV_per_magnetic_atom": 257}]}, "structure": {"cell": {"a": 6.66}, "sites": [["Ta", "4a", 0, 0, 0], ["Co", "16e", 0.6249, 0.6249, 0.6249], ["Rh", "4c", 0.25, 0.25, 0.25]], "relaxed_in": "r²SCAN", "starting_structure": "a calculated one from the Alexandria database"}, "ground_state": {"method": "r²SCAN", "program": "dft", "energy_above_hull_meV_per_atom": 24}, "notes_on_the_results": {"notes": ["By their coarse meshes of k-points, the list's energies can be several meV off.", "The polarisation is averaged over about 0.1 eV, and is negative since it favours the minority spin.", "The opposed moments on Ta are too small to count in the order's name, and over 0.5 μB they would make it ferrimagnetic.", "This is the lowest state found from nine collinear starts. The list's distances and energies, per Co, are from rougher runs with fewer k-points, on the structure relaxed from parallel spins. With the two compared states relaxed and with the full k-points, the best other state lies 106 meV per Co higher. The list leaves out further states, from +141 up."]}}